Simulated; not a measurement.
{"formula": "Cu9O2(SeO3)4Cl6", "space_group": "P1", "property": "electric field gradients and quadrupole couplings", "method": {"name": "r²SCAN+U (U = 3 eV on Cu)", "program": "dft", "known_error": "In our tests on 74 crystals, none a known magnet or with a U, 83 quadrupole couplings lay typically 10% from the measured ones, but small ones can be far off, and in four salts with nearly degenerate d orbitals Fe's Mössbauer splittings were mostly 1.6 to 3 times too large."}, "notes": ["The gradients are for atoms at rest. Vzz is the tensor's principal value of largest size. A coupling is the size of eQVzz/h, for the isotope's tabulated quadrupole moment Q (Stone, IAEA, INDC(NDS)-0833, 2021). A site's number counts its element's sites in the structure's order.", "The gradients are those of the magnetic state, whose order, uneven filling of the orbitals or slight distortion can give a site a gradient or an asymmetry that the structure's symmetry forbids. Where it makes a site's atoms differ, the largest is given. An NQR line leaves out the hyperfine field of that order, which would split it.", "The remaining notes are on the crystal's structure and ground state.", "The crystal's structure is within 0.1 Å of space group P-1.", "In our tests on ten oxides and oxychlorides of divalent Cu, the gap in r²SCAN with a U missed measured ones by 0.4 eV on average, and was from 1.0 too narrow to 0.4 too wide.", "r²SCAN+U can choose the wrong magnetic order, or give one to a crystal that really has none.", "With a U, an order of the d orbitals can distort a crystal far more than it really does."], "caution": "Some of these results are doubtful; see the notes after them.", "values": {"sites": {"Cu1": {"Vzz_1e21_V_per_m2": -11.4, "asymmetry": 0.22, "Vzz_axis": "along a", "isotope": "63Cu", "quadrupole_coupling_size_MHz": 60.5, "highest_NQR_line_MHz": 30.5}, "Cu2": {"Vzz_1e21_V_per_m2": -14.1, "asymmetry": 0.34, "Vzz_axis": "at 89° to its shortest bond (to O)", "isotope": "63Cu", "quadrupole_coupling_size_MHz": 74.8, "highest_NQR_line_MHz": 38.1}, "Cu3": {"Vzz_1e21_V_per_m2": -16.1, "asymmetry": 0.5, "Vzz_axis": "at 87° to its shortest bond (to O)", "isotope": "63Cu", "quadrupole_coupling_size_MHz": 85.8, "highest_NQR_line_MHz": 44.6}, "Cu4": {"Vzz_1e21_V_per_m2": 19.1, "asymmetry": 0.99, "isotope": "63Cu", "quadrupole_coupling_size_MHz": 102, "highest_NQR_line_MHz": 58.5}, "Cu5": {"Vzz_1e21_V_per_m2": -12.5, "asymmetry": 0.52, "Vzz_axis": "at 79° to its shortest bond (to O)", "isotope": "63Cu", "quadrupole_coupling_size_MHz": 66.3, "highest_NQR_line_MHz": 34.6}, "Cu6": {"Vzz_1e21_V_per_m2": -14.4, "asymmetry": 0.55, "Vzz_axis": "at 90° to its shortest bond (to O)", "isotope": "63Cu", "quadrupole_coupling_size_MHz": 76.6, "highest_NQR_line_MHz": 40.2}, "Cu7": {"Vzz_1e21_V_per_m2": -12.5, "asymmetry": 0.52, "Vzz_axis": "at 79° to its shortest bond (to O)", "isotope": "63Cu", "quadrupole_coupling_size_MHz": 66.4, "highest_NQR_line_MHz": 34.7}, "Cu8": {"Vzz_1e21_V_per_m2": 19.2, "asymmetry": 0.99, "isotope": "63Cu", "quadrupole_coupling_size_MHz": 102, "highest_NQR_line_MHz": 58.7}, "Cu9": {"Vzz_1e21_V_per_m2": -15.8, "asymmetry": 0.54, "Vzz_axis": "at 88° to its shortest bond (to O)", "isotope": "63Cu", "quadrupole_coupling_size_MHz": 84.3, "highest_NQR_line_MHz": 44.1}, "Se1": {"Vzz_1e21_V_per_m2": -34.8, "asymmetry": 0.12}, "Se2": {"Vzz_1e21_V_per_m2": -36.2, "asymmetry": 0.04}, "Se3": {"Vzz_1e21_V_per_m2": -36.0, "asymmetry": 0.04}, "Se4": {"Vzz_1e21_V_per_m2": -34.8, "asymmetry": 0.13}, "Cl1": {"Vzz_1e21_V_per_m2": -11.5, "asymmetry": 0.34, "isotope": "35Cl", "quadrupole_coupling_size_MHz": 22.8, "highest_NQR_line_MHz": 11.6}, "Cl2": {"Vzz_1e21_V_per_m2": 13.4, "asymmetry": 0.08, "isotope": "35Cl", "quadrupole_coupling_size_MHz": 26.4, "highest_NQR_line_MHz": 13.2}, "Cl3": {"Vzz_1e21_V_per_m2": 9.78, "asymmetry": 0.17, "isotope": "35Cl", "quadrupole_coupling_size_MHz": 19.3, "highest_NQR_line_MHz": 9.71}, "Cl4": {"Vzz_1e21_V_per_m2": 9.72, "asymmetry": 0.16, "isotope": "35Cl", "quadrupole_coupling_size_MHz": 19.2, "highest_NQR_line_MHz": 9.64}, "Cl5": {"Vzz_1e21_V_per_m2": 13.4, "asymmetry": 0.08, "isotope": "35Cl", "quadrupole_coupling_size_MHz": 26.5, "highest_NQR_line_MHz": 13.3}, "Cl6": {"Vzz_1e21_V_per_m2": -11.6, "asymmetry": 0.33, "isotope": "35Cl", "quadrupole_coupling_size_MHz": 22.9, "highest_NQR_line_MHz": 11.7}, "O1": {"Vzz_1e21_V_per_m2": 13.3, "asymmetry": 0.61, "isotope": "17O", "quadrupole_coupling_size_MHz": 8.2, "highest_NQR_line_MHz": 2.31}, "O2": {"Vzz_1e21_V_per_m2": 13.7, "asymmetry": 0.62, "isotope": "17O", "quadrupole_coupling_size_MHz": 8.5, "highest_NQR_line_MHz": 2.4}, "O3": {"Vzz_1e21_V_per_m2": 14.1, "asymmetry": 0.49, "isotope": "17O", "quadrupole_coupling_size_MHz": 8.74, "highest_NQR_line_MHz": 2.51}, "O4": {"Vzz_1e21_V_per_m2": 13.2, "asymmetry": 0.72, "isotope": "17O", "quadrupole_coupling_size_MHz": 8.17, "highest_NQR_line_MHz": 2.26}, "O5": {"Vzz_1e21_V_per_m2": 3.3, "asymmetry": 0.27, "isotope": "17O", "quadrupole_coupling_size_MHz": 2.04, "highest_NQR_line_MHz": 0.604}, "O6": {"Vzz_1e21_V_per_m2": 14.4, "asymmetry": 0.46, "isotope": "17O", "quadrupole_coupling_size_MHz": 8.9, "highest_NQR_line_MHz": 2.57}, "O7": {"Vzz_1e21_V_per_m2": 14.5, "asymmetry": 0.49, "isotope": "17O", "quadrupole_coupling_size_MHz": 8.97, "highest_NQR_line_MHz": 2.58}, "O8": {"Vzz_1e21_V_per_m2": 14.5, "asymmetry": 0.5, "isotope": "17O", "quadrupole_coupling_size_MHz": 8.95, "highest_NQR_line_MHz": 2.57}, "O9": {"Vzz_1e21_V_per_m2": 14.4, "asymmetry": 0.46, "isotope": "17O", "quadrupole_coupling_size_MHz": 8.9, "highest_NQR_line_MHz": 2.57}, "O10": {"Vzz_1e21_V_per_m2": 2.55, "asymmetry": 0.29, "isotope": "17O", "quadrupole_coupling_size_MHz": 1.58, "highest_NQR_line_MHz": 0.466}, "O11": {"Vzz_1e21_V_per_m2": 13.2, "asymmetry": 0.72, "isotope": "17O", "quadrupole_coupling_size_MHz": 8.18, "highest_NQR_line_MHz": 2.27}, "O12": {"Vzz_1e21_V_per_m2": 14.3, "asymmetry": 0.43, "isotope": "17O", "quadrupole_coupling_size_MHz": 8.86, "highest_NQR_line_MHz": 2.57}, "O13": {"Vzz_1e21_V_per_m2": 13.7, "asymmetry": 0.61, "isotope": "17O", "quadrupole_coupling_size_MHz": 8.51, "highest_NQR_line_MHz": 2.4}, "O14": {"Vzz_1e21_V_per_m2": 13.2, "asymmetry": 0.61, "isotope": "17O", "quadrupole_coupling_size_MHz": 8.19, "highest_NQR_line_MHz": 2.31}}}, "structure": {"cell": {"a": 6.291, "b": 8.148, "c": 11.67, "alpha": 88.86, "beta": 75.31, "gamma": 67.31}, "sites": [["Cu", "1a", 0, 0, 0], ["Cu", "1a", 0.002, 0.9983, 0.5007], ["Cu", "1a", 0.059, 0.355, 0.5913], ["Cu", "1a", 0.1762, 0.9488, 0.7116], ["Cu", "1a", 0.4372, 0.3362, 0.7663], ["Cu", "1a", 0.5011, 0.0004, 0.5003], ["Cu", "1a", 0.5618, 0.6645, 0.2344], ["Cu", "1a", 0.8236, 0.0517, 0.288], ["Cu", "1a", 0.9448, 0.6457, 0.4092], ["Se", "1a", 0.121, 0.6424, 0.1391], ["Se", "1a", 0.2279, 0.2242, 0.3003], ["Se", "1a", 0.7719, 0.7762, 0.7005], ["Se", "1a", 0.8775, 0.3577, 0.8614], ["Cl", "1a", 0.2011, 0.755, 0.8582], ["Cl", "1a", 0.3817, 0.2498, 0.949], ["Cl", "1a", 0.4443, 0.7011, 0.4363], ["Cl", "1a", 0.5526, 0.3002, 0.5643], ["Cl", "1a", 0.6183, 0.7504, 0.0515], ["Cl", "1a", 0.7994, 0.2452, 0.1418], ["O", "1a", 0.0188, 0.8697, 0.136], ["O", "1a", 0.0775, 0.3838, 0.4181], ["O", "1a", 0.085, 0.0833, 0.3392], ["O", "1a", 0.1146, 0.3751, 0.7534], ["O", "1a", 0.1658, 0.0993, 0.5788], ["O", "1a", 0.284, 0.6105, 0.2397], ["O", "1a", 0.4793, 0.0997, 0.3419], ["O", "1a", 0.521, 0.8991, 0.6581], ["O", "1a", 0.7153, 0.3897, 0.7605], ["O", "1a", 0.8358, 0.9015, 0.4211], ["O", "1a", 0.884, 0.626, 0.2475], ["O", "1a", 0.9116, 0.9193, 0.6625], ["O", "1a", 0.9245, 0.6172, 0.5826], ["O", "1a", 0.9812, 0.1303, 0.864]], "relaxed_in": "r²SCAN+U (U = 3 eV on Cu)", "starting_structure": "a measured one from the Crystallography Open Database"}, "ground_state": {"method": "r²SCAN+U", "program": "dft", "energy_above_hull_meV_per_atom": 2, "magnetic_order": "antiferromagnetic", "kind_of_order_is_decided_in_this_method": false}, "notes_on_the_results": {"notes": ["By Löwdin's projections, Cu3's d orbitals hold 9.25 electrons, and dxy + dx²−y² − (dxz + dyz)/2 − dz² is −0.66, with z along the axis of Vzz; Cu4's d orbitals hold 9.28 electrons, and dxy + dx²−y² − (dxz + dyz)/2 − dz² is +0.53, with z along the axis of Vzz; Cu8's d orbitals hold 9.28 electrons, and dxy + dx²−y² − (dxz + dyz)/2 − dz² is +0.53, with z along the axis of Vzz. These counts move charge from anions to cations, so they compare only between sites with like neighbours, and to about 0.03 electron. A positive imbalance makes Vzz more positive, but uneven p orbitals, which aren't counted, often outweigh it.", "Where the asymmetry is near 1, Vzz's sign and axis say little.", "The remaining notes are on the crystal's structure and ground state.", "The crystal's relaxation began in space group C2/m with 33 atoms in the primitive cell, and didn't keep that symmetry.", "The magnetic order is undecided, since the lowest states are too close to rank with confidence.", "In rougher runs, whose k-points may differ, another magnetic order lies only 1.5 meV per Cu above the one that is given, and has a gap in r²SCAN+U that is about 0.3 eV narrower.", "The electrons with a U may settle in several states, and this is the lowest that a search found in this cell."]}, "run_times": {"this_property": ["r²SCAN+U single point with electric field gradients (66 atoms, 50 k-points, spin-polarised): 18 min on 16 vCPUs (AMD EPYC).", "r²SCAN+U single point (66 atoms, 50 k-points, spin-polarised): 6.7 min on 32 vCPUs (AMD EPYC).", "Together these used 8.5 vCPU-hours."]}}